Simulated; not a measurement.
{"formula": "BaAuBi3", "space_group": "Pmn2_1", "property": "orbital make-up of the electronic states", "method": {"name": "r²SCAN+rVV10, with Löwdin's projections of the states", "program": "our DFT code", "known_error": "In our tests on 61 crystals, our DFT code and VASP agreed within 0.05 eV on a centre and 1 point on a share nine times in ten, but another choice of orbitals often changes a share by 10 to 60% of itself, and typically moves a centre by 0.1 eV, or by 0.3 for an early metal's d and 0.7 for a metal's p."}, "notes": ["Our DFT code projects the states on free atoms' orbitals, made orthogonal by Löwdin's method, and our own script averages over energy, so counts and shares are approximate.", "A shell's centre is the mean energy of the middle 80% of its filled states, over all its element's atoms, and its marks are the means around their 10% and 90% points. Its count includes its share of the bonds, so a formally empty shell has one too.", "Energies are from the Fermi level, and states are counted down to −12 eV, or −17 for Ba 5p, Bi 6s and Bi 6p. A shell may have gaps between its marks, so its centre is a mean and needn't be a level. Weight in a distant band can pull a mark far out, and the centre too.", "Densities of states are of both spins, and are converged to about 5%, except beside narrow peaks and in dips. Those at the Fermi level are averaged over about 0.1 eV, so beside a steep edge they take in its tail.", "The rest of the states lies in shells that aren't named, such as most elements' outer s, or in no orbital, as between the atoms. Most metals' empty p shells aren't projected on, so their neighbours' counts and shares take in part of that weight.", "The empty d shell of Ba is projected on for the shares, and not for the counts.", "The d shell of Ba is wide enough to take in part of the neighbours' states, so its weight at the Fermi level can be too high.", "These states are calculated without spin–orbit coupling, which would split Au 5d, Ba 5p and Bi 6p."], "values": {"filled_shells": {"Ba 5p": {"electrons_per_atom": 6.0, "centre_eV": -14.1, "lower_mark_eV": -14.2, "upper_mark_eV": -13.5}, "Au 5d": {"electrons_per_atom": 9.7, "centre_eV": -4.58, "lower_mark_eV": -5.1, "upper_mark_eV": -3.4}, "Bi 6s": {"electrons_per_atom": 1.9, "centre_eV": -10.94, "lower_mark_eV": -12.4, "upper_mark_eV": -6.5}, "Bi 6p": {"electrons_per_atom": 3.5, "centre_eV": -2.65, "lower_mark_eV": -6.2, "upper_mark_eV": -0.6}}, "states_at_the_fermi_level_per_eV_per_atom": 0.41, "mean_states_per_eV_per_atom_in_ranges_from_the_fermi_level": {"−1.5 to 0 eV": 0.52, "−0.3 to 0 eV": 0.44, "0 to 0.3 eV": 0.32, "0 to 1.5 eV": 0.45}, "shares_at_the_fermi_level_percent": {"Bi 6p": 70, "Ba 5d": 15, "Au 5d": 5, "Bi 6s": 4, "the rest": 6}, "states_at_the_fermi_level_per_eV_per_atom_of_its_element": {"Ba 5d": 0.3, "Au 5d": 0.11, "Bi 6s": 0.027, "Bi 6p": 0.48}}, "structure": {"cell": {"a": 6.807, "b": 6.961, "c": 6.82}, "sites": [["Ba", "2a", 0, 0.2391, 0], ["Au", "2a", 0, 0.6183, 0.3318], ["Bi", "2a", 0, 0.9052, 0.6233], ["Bi", "4b", 0.2463, 0.2914, 0.4895]], "relaxed_in": "r²SCAN+rVV10", "starting_structure": "a calculated one from the Alexandria database"}, "ground_state": {"method": "r²SCAN+rVV10", "program": "our DFT code", "energy_above_hull_meV_per_atom": 98, "magnetic_order": "none"}, "notes_on_the_results": {"notes": ["Within 1.5 eV of the Fermi level the density of states, per eV and atom and averaged over about 0.1 eV, is highest (0.69) at +1.10 eV. Within 1.5 eV of the Fermi level it is lowest (0.32) at +0.25 eV."]}, "run_times": {"this_property": ["Our DFT code, r²SCAN+rVV10 single point with density of states, 2 runs (10 atoms, 5×5×5 k-mesh, 10×10×10 k-mesh for the density of states): 62 to 85 s each on 16 vCPUs (AMD EPYC).", "Of these, the runs added for the analysis of the shells (methods run: r²SCAN+rVV10) used 17 vCPU-minutes.", "Of these, the runs added for the analysis of the Fermi level (methods run: r²SCAN+rVV10) used 23 vCPU-minutes.", "A calculation may also rest on runs that weren't added for it."]}}